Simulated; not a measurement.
{"formula": "Cs2KZn2F7", "space_group": "I4/mmm", "property": "orbital make-up of the electronic states", "method": {"name": "r²SCAN, with Löwdin's projections of the states", "program": "our DFT code", "known_error": "In our tests on 61 crystals, our DFT code and VASP agreed within 0.05 eV on a centre and 1 point on a share nine times in ten, but another choice of orbitals often changes a share by 10 to 60% of itself, and typically moves a centre by 0.1 eV, or by 0.3 for an early metal's d and 0.7 for a metal's p."}, "notes": ["Our DFT code projects the states on free atoms' orbitals, made orthogonal by Löwdin's method, and our own script averages over energy, so counts and shares are approximate.", "A shell's centre is the mean energy of the middle 80% of its filled states, over all its element's atoms, and its marks are the means around their 10% and 90% points. Its count includes its share of the bonds, so a formally empty shell has one too.", "What a shell has below the lowest energy that is counted, as in the 2s bands of N, O and F, is left out, so its count can be short.", "In our tests against measurement (in arXiv:1505.05245 and arXiv:2007.11150), r²SCAN put the d states of Zn and Cd 1.6 to 3.2 eV too high.", "The shares of the highest filled and the lowest empty state are means over any states that are degenerate with them. Those within 0.3 eV can differ, since a flatter band nearby can outweigh that state.", "The empty d shell of Cs isn't projected on, so the other atoms' shares take in part of that weight.", "These states are calculated without spin–orbit coupling, which would split Cs 5p.", "The remaining notes are on the crystal's structure and ground state.", "The gap of a halide in r²SCAN is typically 25 to 35% too narrow, by our tests."], "caution": "Some of these results are doubtful; see the notes after them.", "structure": {"cell": {"a": 4.167, "c": 22.664}, "sites": [["Cs", "4e", 0, 0, 0.1835], ["K", "2a", 0, 0, 0], ["Zn", "4e", 0, 0, 0.4122], ["F", "2b", 0, 0, 0.5], ["F", "4e", 0, 0, 0.3241], ["F", "8g", 0, 0.5, 0.0861]], "relaxed_in": "r²SCAN", "starting_structure": "a calculated one from the Alexandria database"}, "values": {"filled_shells": {"Cs 5p": {"electrons_per_atom": 5.9, "centre_eV": -5.87, "lower_mark_eV": -6.4, "upper_mark_eV": -4.2}, "K 3p": {"electrons_per_atom": 6.0, "centre_eV": -10.45, "lower_mark_eV": -10.5, "upper_mark_eV": -10.4}, "Zn 3d": {"electrons_per_atom": 10.0, "centre_eV": -3.18, "lower_mark_eV": -4.6, "upper_mark_eV": -1.1}, "F 2p": {"electrons_per_atom": 5.8, "centre_eV": -2.23, "lower_mark_eV": -4.6, "upper_mark_eV": -1.1}}, "shares_within_0.3_eV_of_the_valence_band_top_percent": {"F 2p": 60, "Zn 3d": 38, "the rest": 1}, "shares_within_0.3_eV_of_the_conduction_band_bottom_percent": {"F 2p": 4, "the rest": 96}, "shares_of_the_highest_filled_state_percent": {"F 2p": 60, "Zn 3d": 39, "the rest": 1}, "shares_of_the_lowest_empty_state_percent": {"F 2p": 2, "the rest": 98}}, "ground_state": {"method": "r²SCAN", "program": "our DFT code", "energy_above_hull_meV_per_atom": 8, "magnetic_order": "none"}, "notes_on_the_results": {"notes": ["Energies are from the valence-band top, and states are counted down to −12 eV, or −17 for Cs 5p, K 3p and Zn 3d. A shell may have gaps between its marks, so its centre is a mean and needn't be a level. Weight in a distant band can pull a mark far out, and the centre too.", "The highest energy at which Cs 5p holds most of the states is −5.41 eV, with no empty range between that and the next filled states. The highest energy at which K 3p holds most of the states is −10.36 eV, and the next band begins 3.65 eV above that.", "The rest of the states lies in shells that aren't named, such as most elements' outer s, or in no orbital, as between the atoms. At the conduction-band bottom it is so large that the named shells are a poor description. Most metals' empty p shells aren't projected on, so their neighbours' counts and shares take in part of that weight."]}, "run_times": {"this_property": ["Our DFT code, r²SCAN single point with density of states (12 atoms, 6×6×6 k-mesh, 14×14×14 k-mesh for the density of states): 34 s on 16 vCPUs (Intel Xeon)."]}}